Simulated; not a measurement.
{"formula": "ZrFeB4", "space_group": "Pbam", "property": "magnetic ground state among collinear orders", "method": {"name": "r²SCAN", "program": "dft", "known_error": "On metals of V to Ni other than oxides and halides in our tests, it told rightly whether a magnet has a net moment or is an antiferromagnet in 82 of 96, made strong magnets' net moments 14% too large on average, and gave moments to 13 of 22 that have no magnetic order. Its competing phases and elements may have used any of our builds. Put on one zero, their energies agreed within 0.13 meV per atom in nine of ten, but about one magnetic run in fifty ended in another state."}, "notes": ["The moments are spins alone, and a site's is that within a sphere whose radius is about 0.4 of its atom's shortest bond.", "Plain r²SCAN's moments in the antiferromagnetic metals that we tested were about right where the measured ones are large, but 1 to 2 μB too high where those are about 2 μB or less. Plain r²SCAN also gives moments, small or large, to many metals that have no magnetic order."], "caution": "Some of these results are doubtful; see the notes after them.", "structure": {"cell": {"a": 5.765, "b": 11.176, "c": 3.283}, "sites": [["Zr", "4g", 0.1269, 0.1512, 0], ["Fe", "4g", 0.1305, 0.4111, 0], ["B", "4h", 0.0255, 0.6932, 0.5], ["B", "4h", 0.1152, 0.5474, 0.5], ["B", "4h", 0.1342, 0.9679, 0.5], ["B", "4h", 0.2131, 0.8138, 0.5]], "relaxed_in": "r²SCAN", "starting_structure": "a calculated one from the Open Quantum Materials Database"}, "values": {"magnetic_order": "antiferromagnetic", "kind_of_order_is_decided_in_this_method": true, "net_moment_μB_per_formula_unit": 0.0, "site_moments_μB": {"Fe": [1.44, -1.44]}, "list_of_orders": [{"order": "the ground state's order (spins opposed in all of the Fe–Fe pairs at 3.25 Å and all at 4.59 Å)", "energy_meV_per_magnetic_atom": -28}, {"order": "spins opposed in all of the Fe–Fe pairs at 3.25 Å and half at 4.59 Å (1.1 μB on Fe)", "energy_meV_per_magnetic_atom": -12.3}, {"order": "parallel spins (0.6 μB on Fe)", "energy_meV_per_magnetic_atom": 0}, {"order": "no moments", "energy_meV_per_magnetic_atom": 4.0}]}, "ground_state": {"method": "r²SCAN", "program": "dft", "energy_above_hull_meV_per_atom": 0}, "notes_on_the_results": {"notes": ["By their coarse meshes of k-points, the list's energies can be several meV off.", "Spins are parallel out to 2.49 Å, and opposed in all of the Fe–Fe pairs at 3.28 Å and in all at 4.12 Å.", "This is the lowest state found from 20 collinear starts. The list's distances and energies, per Fe, are from rougher runs with fewer k-points, on the structure relaxed from parallel spins. With the two compared states relaxed and with the full k-points, this state lies 37 meV per Fe below parallel spins. The list leaves out further states, from +4.6 up."]}}